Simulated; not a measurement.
{"material": "Fm-3m Au(100) on Pm-3m ScRh₃(100)", "family": "joints between two conductors", "design": {"substrate": "ScRh3", "film": "Au", "fit": 1}, "method": "One abrupt interface between two stoichiometric slabs in vacuum, at 0 K, with the film strained to the substrate. Indices are on the axes of each space group's standard setting. Each crystal was relaxed beforehand in r²SCAN+rVV10 in VASP. The learned potential PET-MAD ranked its faces and endings, and with D3 chose the arrangement, and but for magnetic metals and some other magnets set the film's thinning and inner displacements and each slab's far face, which DFT holds as they are. r²SCAN+rVV10 in our DFT code (PAW, 480 eV, dipole correction) relaxed up to 6 Å on each side of the interface, and the same atoms of each slab alone, for up to three pairs of endings. The values are those of the pair with the highest work of separation less the cost of its two cuts, which is the potential's less what the bare slabs gain in DFT.", "check_against_measurements": {"summary": "The works were compared with published values for 30 pairs. The 6 pairs of solid elements, whose values rest on estimated surface energies, were 0.27 J/m² off (root mean square), but the 24 of a metal on a carbide, nitride or boride, mostly measured as liquid drops and then raised by 28% (the median by which the solid metals' calculated surface energies exceed their liquids' measured surface tensions), were 1.3 J/m² too high on average, and their differences hardly beat predicting none (1.15 against 1.26 J/m²). The work functions of 41 faces, nearly all of elements, were 0.31 eV off, and 0.11 eV too low on average. Works between other compounds, and the distance, are unchecked. About a fifth of the library was added after this comparison: most of its magnets, ordered alloys and semimetals, every crystal of over 24 atoms, and those with Pr, Nd or a noble gas.", "properties": {"work of separation": {"bar": "missed, with an error in a change of 1.18 J/m², against a bar of 0.45 and 1.44 for predicting no change", "least_change_taken_as_resolved": "1.45 J/m²"}, "contact potential": {"bar": "missed, with an error in a change of 0.41 eV, against a bar of 0.30 and 0.82 for predicting no change", "least_change_taken_as_resolved": "0.45 eV"}}}, "warnings": ["Nothing tests how far the two crystals would react in time, or whether this interface could be grown. Other faces, endings or oxygen contents can give very different values."], "substrate": {"formula": "ScRh3", "space_group": "Pm-3m", "lattice_lengths_A": [3.891, 3.891, 3.891], "face": "(100)", "cells_in_the_ending": 1, "outer_planes_before_relaxing": "ScRh, Rh₂ at 1.9 Å", "on_the_relaxed_bare_face": "each element's outermost atom lies at a depth of 0.0 Å for Sc and 0.1 Å for Rh", "bare_work_function_eV": 4.47}, "film": {"formula": "Au", "space_group": "Fm-3m", "lattice_lengths_A": [4.112, 4.112, 4.112], "face": "(100)", "cells_in_the_ending": 1, "outer_planes_before_relaxing": "Au, Au at 2.1 Å", "note": "The lattice lengths are the unstrained crystal's, and the bare levels the strained film's.", "bare_work_function_eV": 5.13}, "fit": "9 cells of Au(100) on 5 of ScRh₃(100), with [01-1] along [012], in 75.7 Å² and 114 atoms; the film is strained by −0.2% and −0.2% in the plane and +0.4% along its normal", "values": {"work_of_separation_J_per_m2": 3.67, "shortest_distance_across_A": 2.73, "contact_potential_eV": 0.67}, "standard_errors": {"work_of_separation_J_per_m2": 0.15, "contact_potential_eV": 0.25, "shortest_distance_across_A": 0.02}, "definitions": {"work_of_separation_J_per_m2": "The energy to part the interface into two relaxed slabs, with the film still strained.", "shortest_distance_across_A": "The shortest distance between an atom of the substrate and one of the film.", "contact_potential_eV": "The film's work function less the substrate's, on the bare faces that join.", "standard_errors": "Rough allowances for tied endings, a field in a slab, charge in r²SCAN's bands or a semimetal's gap on the k-mesh. They aren't statistical, and leave out the method's own error."}, "search": ["the learned potential PET-MAD, with D3's dispersion, relaxed 32 placings of 2 pairs of endings, and has a work of separation of 3.60 J/m² for this one", "ScRh₃ ends, before relaxing and in one cell of its face, in ScRh, Rh₂ at 1.9 Å"], "other_endings": ["in the same DFT with ScRh₃ ending in Rh₂, ScRh at 1.9 Å, which ranks 0.30 J/m² behind: contact potential +0.16 eV and work of separation 3.38 J/m², with a bare work function of 4.97 eV for ScRh₃ and Au–Rh nearest across (its joined cell's furthest atom, of Au, moved 1.08 Å)", "another pair of endings ties with the first, in this ranking or in the potential's alone, so its values could have come first"], "bonding": "shortest distance across 2.73 Å (Au–Rh, the film's atom first); contacts within 1.17 times their covalent radii and 0.7 Å of both atoms' shortest: Au–Rh 23.8 per nm² at 2.73–3.00 Å, Au–Sc 23.8 per nm² at 2.77–3.02 Å", "structure": {"cell_A": [[3.891, 7.782, 0.0], [-7.782, 3.891, 0.0], [0.0, 0.0, 35.84]], "symbols": "Rh Rh Sc Rh Rh Rh Sc Rh Rh Rh Sc Rh Rh Rh Sc Rh Rh Rh Sc Rh Rh Rh Sc Rh Rh Rh Sc Rh Rh Rh Sc Rh Rh Rh Sc Rh Rh Rh Sc Rh Rh Rh Sc Rh Rh Rh Sc Rh Rh Rh Sc Rh Rh Rh Sc Rh Rh Rh Sc Rh Au Au Au Au Au Au Au Au Au Au Au Au Au Au Au Au Au Au Au Au Au Au Au Au Au Au Au Au Au Au Au Au Au Au Au Au Au Au Au Au Au Au Au Au Au Au Au Au Au Au Au Au Au Au", "substrate_atoms": 60, "positions_from_the_learned_potential_A": [[-3.89, 5.84, 6.79], [-1.94, 3.88, 6.79], [-3.89, 3.89, 8.64], [-1.94, 5.84, 8.61], [-3.89, 5.84, 10.56], [-1.95, 3.89, 10.56], [-3.89, 3.9, 12.5], [-1.95, 5.84, 12.51], [-3.89, 5.86, 14.44], [-1.92, 3.89, 14.44], [-3.84, 3.9, 16.3], [-1.94, 5.84, 16.37], [-3.89, 9.73, 6.79], [-1.94, 7.77, 6.79], [-3.89, 7.78, 8.64], [-1.94, 9.73, 8.61], [-3.89, 9.73, 10.56], [-1.95, 7.78, 10.56], [-3.9, 7.79, 12.51], [-1.95, 9.73, 12.52], [-3.91, 9.73, 14.46], [-1.97, 7.77, 14.44], [-3.88, 7.83, 16.41], [-1.95, 9.77, 16.32], [0.0, 1.95, 6.79], [-5.83, 3.88, 6.79], [-7.78, 3.89, 8.64], [-5.84, 5.84, 8.61], [0.0, 1.94, 10.56], [-5.84, 3.89, 10.56], [-0.0, 0.0, 12.5], [-5.84, 5.85, 12.51], [0.02, 1.95, 14.46], [-5.83, 3.91, 14.43], [-3.89, 11.67, 16.34], [-5.79, 5.83, 16.44], [0.0, 5.84, 6.79], [-5.83, 7.77, 6.79], [0.0, 3.89, 8.64], [1.95, 5.84, 8.61], [0.0, 5.84, 10.56], [-5.84, 7.78, 10.56], [0.01, 3.89, 12.51], [1.95, 5.82, 12.51], [0.0, 5.82, 14.44], [-5.84, 7.78, 14.49], [-0.0, 3.85, 16.41], [1.9, 5.85, 16.44], [-3.89, 1.95, 6.79], [1.95, 7.77, 6.79], [0.0, 7.78, 8.64], [-1.94, 1.94, 8.61], [0.0, 9.73, 10.56], [1.95, 7.78, 10.56], [-0.0, 7.78, 12.5], [-1.94, 1.95, 12.52], [0.0, 9.73, 14.43], [1.94, 7.75, 14.43], [-0.05, 7.77, 16.3], [-1.94, 1.9, 16.31], [0.02, 9.7, 29.05], [-1.93, 9.05, 27.0], [0.02, 9.71, 24.93], [-1.87, 9.0, 22.85], [-3.86, 1.94, 20.31], [-1.77, 8.22, 18.51], [-2.58, 4.51, 29.05], [-4.52, 3.86, 27.0], [-2.57, 4.52, 24.93], [-4.57, 3.83, 22.81], [-2.7, 4.62, 20.87], [-5.52, 3.72, 18.46], [-1.28, 7.11, 29.05], [-3.23, 6.46, 27.0], [-1.27, 7.12, 24.93], [-3.26, 6.44, 22.91], [-1.15, 7.05, 20.88], [-3.66, 5.9, 18.51], [2.61, 8.4, 29.05], [0.66, 7.76, 27.0], [2.62, 8.41, 24.93], [0.74, 7.81, 22.82], [-1.17, 0.78, 20.88], [1.62, 7.96, 18.47], [0.02, 3.22, 29.05], [-1.93, 2.57, 27.0], [0.02, 3.23, 24.93], [-1.97, 2.64, 22.84], [-0.06, 3.47, 20.75], [-2.11, 3.47, 18.49], [1.31, 5.81, 29.05], [-0.63, 5.16, 27.0], [1.32, 5.82, 24.93], [-0.58, 5.21, 22.9], [1.55, 5.91, 20.68], [-0.22, 5.78, 18.52], [-2.58, 11.0, 29.05], [-4.52, 10.35, 27.0], [-2.57, 11.01, 24.93], [-4.51, 10.32, 22.89], [-2.64, 10.83, 20.88], [-4.02, 9.93, 18.54], [-5.17, 5.81, 29.05], [-7.12, 5.16, 27.0], [-5.16, 5.82, 24.93], [-7.11, 5.2, 22.9], [-5.42, 5.73, 20.68], [0.12, 1.75, 18.52], [-3.87, 8.4, 29.05], [-5.82, 7.76, 27.0], [-3.87, 8.41, 24.93], [-5.82, 7.77, 22.79], [-3.8, 8.17, 20.75], [-5.83, 7.78, 18.58]], "relaxed_positions_A": [[-3.89, 5.84, 6.79], [-1.94, 3.88, 6.79], [-3.89, 3.89, 8.64], [-1.94, 5.84, 8.61], [-3.89, 5.84, 10.56], [-1.95, 3.89, 10.56], [-3.89, 3.89, 12.51], [-1.94, 5.83, 12.48], [-3.89, 5.84, 14.44], [-1.92, 3.9, 14.44], [-3.85, 3.88, 16.29], [-1.94, 5.83, 16.39], [-3.89, 9.73, 6.79], [-1.94, 7.77, 6.79], [-3.89, 7.78, 8.64], [-1.94, 9.73, 8.61], [-3.89, 9.73, 10.56], [-1.95, 7.78, 10.56], [-3.89, 7.78, 12.51], [-1.95, 9.73, 12.49], [-3.9, 9.72, 14.43], [-1.96, 7.77, 14.44], [-3.9, 7.8, 16.35], [-1.97, 9.76, 16.34], [0.0, 1.95, 6.79], [-5.83, 3.88, 6.79], [-7.78, 3.89, 8.64], [-5.84, 5.84, 8.61], [0.0, 1.94, 10.56], [-5.84, 3.89, 10.56], [0.0, -0.0, 12.51], [-5.84, 5.84, 12.48], [0.01, 1.94, 14.43], [-5.83, 3.91, 14.43], [-3.89, 11.67, 16.31], [-5.81, 5.83, 16.42], [0.0, 5.84, 6.79], [-5.83, 7.77, 6.79], [0.0, 3.89, 8.64], [1.95, 5.84, 8.61], [0.0, 5.84, 10.56], [-5.84, 7.78, 10.56], [0.0, 3.89, 12.51], [1.95, 5.83, 12.48], [0.01, 5.83, 14.44], [-5.83, 7.78, 14.45], [0.02, 3.86, 16.35], [1.92, 5.84, 16.42], [-3.89, 1.95, 6.79], [1.95, 7.77, 6.79], [0.0, 7.78, 8.64], [-1.94, 1.94, 8.61], [0.0, 9.73, 10.56], [1.95, 7.78, 10.56], [-0.0, 7.78, 12.51], [-1.94, 1.94, 12.49], [0.0, 9.72, 14.44], [1.94, 7.76, 14.43], [-0.04, 7.79, 16.29], [-1.92, 1.91, 16.33], [0.01, 9.7, 29.02], [-1.94, 9.06, 26.97], [0.01, 9.71, 24.9], [-1.88, 8.99, 22.84], [-3.88, 1.94, 19.85], [-1.84, 8.03, 18.44], [-2.59, 4.52, 29.02], [-4.53, 3.87, 26.97], [-2.58, 4.53, 24.9], [-4.6, 3.83, 22.82], [-2.76, 4.59, 20.86], [-5.62, 3.8, 18.42], [-1.29, 7.11, 29.02], [-3.24, 6.46, 26.97], [-1.28, 7.12, 24.9], [-3.27, 6.44, 22.88], [-1.1, 7.08, 20.86], [-3.75, 5.88, 18.5], [2.6, 8.41, 29.02], [0.66, 7.76, 26.97], [2.61, 8.42, 24.9], [0.74, 7.82, 22.82], [-1.25, 0.85, 20.86], [1.74, 7.87, 18.42], [0.01, 3.22, 29.02], [-1.94, 2.57, 26.97], [0.01, 3.23, 24.9], [-1.98, 2.67, 22.84], [-0.09, 3.51, 20.73], [-2.04, 3.64, 18.44], [1.31, 5.81, 29.02], [-0.64, 5.16, 26.97], [1.31, 5.82, 24.9], [-0.6, 5.22, 22.88], [1.59, 5.94, 20.67], [-0.14, 5.79, 18.5], [-2.59, 11.0, 29.02], [-4.53, 10.35, 26.97], [-2.58, 11.01, 24.9], [-4.5, 10.33, 22.85], [-2.6, 10.79, 20.86], [-3.95, 9.85, 18.51], [-5.18, 5.81, 29.02], [-7.13, 5.16, 26.97], [-5.17, 5.82, 24.9], [-7.14, 5.21, 22.86], [-5.47, 5.71, 20.67], [0.06, 1.81, 18.5], [-3.88, 8.41, 29.02], [-5.83, 7.76, 26.97], [-3.88, 8.42, 24.9], [-5.82, 7.77, 22.76], [-3.78, 8.14, 20.73], [-5.83, 7.78, 18.57]], "largest_force_eV_per_A": 0.016}, "run_times": ["structure search with the learned potential PET-MAD and D3 (114 atoms): 178 s on 16 vCPUs (AMD EPYC).", "r²SCAN+rVV10 relaxation of a slab in our DFT code, 5 runs (54 to 114 atoms): 47 to 514 s each on 16 vCPUs (AMD EPYC, Intel Xeon).", "r²SCAN+rVV10 single point of a slab in our DFT code, 5 runs (54 to 114 atoms): 49 to 481 s each on 16 vCPUs (Intel Xeon)."]}